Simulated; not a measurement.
{"formula": "MgCoF6", "space_group": "R-3", "property": "band gap", "method": {"name": "HSE06, without phonons or spin–orbit coupling", "program": "dft", "known_error": "In our tests on 44 magnetic insulators of 3d metals, HSE06 missed the measured gap, mostly an edge of absorption, by 0.7 eV on average, and was usually too wide."}, "notes": ["Whether the gap is direct is judged in the zone of the magnetic cell, which is twice as large as the crystal's primitive cell and folds its bands.", "Excitations within a partly filled d shell can absorb light far below this gap.", "The remaining notes are on the crystal's structure and ground state.", "r²SCAN+U can choose the wrong magnetic order, or give one to a crystal that really has none."], "caution": "The crystal's structure or ground state is in some doubt; see the notes after the results.", "values": {"band_gap_eV": 3.68, "gap_type": "indirect, but nearly direct", "least_direct_gap_eV": 3.71, "sizes_of_the_largest_moments_within_atomic_spheres_μB": {"Co": 0.91}}, "structure": {"cell": {"a": 4.889, "c": 12.969}, "sites": [["Mg", "3a", 0, 0, 0], ["Co", "3b", 0, 0, 0.5], ["F", "18f", 0.0223, 0.382, 0.2456]], "relaxed_in": "r²SCAN+U (U = 2.3 eV on Co)", "starting_structure": "a calculated one from the Materials Project"}, "ground_state": {"method": "r²SCAN+U", "program": "dft", "energy_above_hull_meV_per_atom": 0, "band_gap_eV": 2.08, "magnetic_order": "antiferromagnetic", "kind_of_order_is_decided_in_this_method": false}, "notes_on_the_results": {"notes": ["The remaining notes are on the crystal's structure and ground state.", "The magnetic order is undecided, since the lowest states are too close to rank with confidence.", "The gap depends on the order: in r²SCAN+U and on the same k-points, another state, with a net moment of 1.0 μB per formula unit, has a gap that is 0.16 eV narrower."]}, "run_times": {"this_property": ["HSE06 single point with band energies (16 atoms, 48 k-points, bands at 8 k-points, spin-polarised): 45 s on 16 vCPUs (AMD EPYC)."]}}